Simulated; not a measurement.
{"formula": "Ca2TeS", "space_group": "R-3m", "property": "refractive index and optical absorption", "method": {"name": "r²SCAN+rVV10 by independent particles, moved to HSE06's gap, without excitons, local fields, phonons or spin–orbit coupling", "program": "dft", "known_error": "In our tests on 54 crystals with direct gaps over 1.2 eV, it missed the refractive index measured below the gap by 3% on average, while Abbe numbers were about a quarter too high, and absorption near the edge was often only half the measured."}, "notes": ["If p, d or f levels of Te form a band edge, spin–orbit coupling mixes them, which can shrink the spread between polarisations.", "The onsets share the error of HSE06's gap. In our tests on 150 semiconductors to which it gave 1 to 4 eV, HSE06 missed the measured gap by 0.3 eV on average, and was up to about 1 eV too narrow in ionic ones.", "Coordinates of k are in the reciprocal axes of the conventional cell.", "The remaining notes are on the crystal's structure and ground state.", "The gap in r²SCAN+rVV10 is typically 20 to 30% too narrow, by our tests.", "With spin–orbit coupling a gap in r²SCAN+rVV10 is usually too narrow, so it needn't be nearer the real one than the gap without."], "caution": "Some of these results are doubtful; see the notes after them.", "values": {"refractive_index_at_long_wavelengths": 2.33, "electronic_permittivity": 5.41, "refractive_index_at_589_nm": 2.47, "refractive_index_at_589_nm_by_polarisation": {"across c": 2.47, "along c": 2.46}, "birefringence_at_long_wavelengths": 0.005, "birefringence_at_589_nm": 0.008, "abbe_number": null, "onset_of_direct_absorption_at_1_per_μm_eV": 3.11, "onset_above_band_gap_eV": 0.98, "onset_of_direct_absorption_at_10_per_μm_eV": 3.5, "direct_absorption_at_589_nm_per_μm": 0, "efficiency_of_an_ideal_solar_cell_0.5_μm_thick_by_direct_absorption_percent": 2.1}, "structure": {"cell": {"a": 4.237, "c": 20.943}, "sites": [["Ca", "6c", 0, 0, 0.2416], ["Te", "3a", 0, 0, 0], ["S", "3b", 0, 0, 0.5]], "relaxed_in": "r²SCAN+rVV10", "starting_structure": "a calculated one from the Alexandria database"}, "ground_state": {"method": "r²SCAN+rVV10", "program": "dft", "energy_above_hull_meV_per_atom": 52, "magnetic_order": "none"}, "notes_on_the_results": {"notes": ["Every transition is moved up by 0.51 eV, which makes the least direct gap 3.11 eV, as in HSE06. The band gap in HSE06 is 2.14 eV, and without phonons nothing is absorbed between the two.", "The transition across r²SCAN+rVV10's least direct gap, at the zone-boundary point k = (0, 0.5, 1), is allowed: its Kane energy 2|p|²/m is 1.53 eV, as a mean over polarisations (2.3 across c and 0.00 along c).", "Some polarisation reaches 1 per μm at 3.11 eV, and at 3.64 eV all of them do, a spread of 0.52 eV. By axis, it is first reached at 3.11 eV across c and 3.64 eV along c.", "Up to 10 eV, the mean ε₂, smoothed, has a peak of 8.6 at 6.3 eV.", "The mean index rises by 0.1283 from 656 to 486 nm, for an Abbe number of 11.5, which doesn't count, since with phonons the crystal would absorb some of that light across its indirect gap.", "Sunlight (AM1.5G) offers 11.8 mA/cm² above the band gap of 2.14 eV, of which a film 500 nm thick on a mirror, with no reflection at its front, absorbs 1.3 by direct transitions. With only the radiative loss of a perfect absorber with that gap, a film's efficiency would be 2.1%. With so indirect a gap a real film also absorbs with a phonon's help, as silicon does, and could be far more efficient.", "Spin–orbit coupling, which is left out, narrows the least direct gap by 0.08 eV, and may move the onsets by as much."]}, "run_times": {"this_property": ["HSE06 single point with band energies (4 atoms, 108 k-points, bands at 1 k-point): 10 s on 16 vCPUs (AMD EPYC).", "r²SCAN+rVV10 single point with independent-particle optics, 2 runs (4 atoms, 196 k-points): 11 s (1 k-point for the optics, 20 empty bands) and 2.8 min (31 empty bands) on 4 vCPUs (AMD EPYC).", "Together these used 15 vCPU-minutes."]}}